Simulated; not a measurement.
{"formula": "BaYCo4O7", "space_group": "Cmc2_1", "property": "effective masses", "method": {"name": "r²SCAN+U without spin–orbit coupling or phonons, as the bare bands' conductivity masses, averaged over each edge's carriers at 300 K", "program": "The DFT code and BoltzTraP2 26.3.1"}, "notes": ["A carrier's mass is the harmonic mean over directions.", "The distance to the next band is the least at one k-point, among the states within 0.1 eV of the edge.", "The moments are held in their order, which a real crystal may have lost at 300 K. Another order, even of nearly the same energy, can halve or double a heavy mass.", "Values are capped at 50 mₑ. A heavier mass is only rough, and the interpolation's noise can make it far too light.", "These masses can depend strongly on the U, and with the same U two codes differed by a quarter in one of our tests. Real carriers in such a crystal may hop as small polarons, which are left out.", "The remaining notes are on the crystal's structure and ground state.", "In our tests on oxides, the gap in r²SCAN with a U missed measured ones by 0.5 eV on average, and was about as often too wide as too narrow.", "r²SCAN+U can choose the wrong magnetic order, or give one to a crystal that really has none.", "With a U, an order of the d orbitals can distort a crystal far more than it really does."], "caution": "Some of these results are doubtful; see the notes after them.", "structure": {"cell": {"a": 6.335, "b": 10.946, "c": 10.29}, "sites": [["Ba", "4a", 0, 0.1832, 0], ["Y", "4a", 0, 0.1534, 0.3687], ["Co", "4a", 0, 0.3411, 0.6764], ["Co", "4a", 0, 0.4985, 0.4387], ["Co", "8b", 0.2457, 0.098, 0.6917], ["O", "4a", 0, 0.0327, 0.7811], ["O", "4a", 0, 0.3354, 0.4851], ["O", "4a", 0, 0.4923, 0.2555], ["O", "8b", 0.2299, 0.4118, 0.0014], ["O", "8b", 0.2351, 0.2286, 0.2298]], "relaxed_in": "r²SCAN+U (U = 2.3 eV on Co)", "starting_structure": "a measured one from the Crystallography Open Database"}, "values": {"electron_mass_mₑ": 17, "electron_masses_by_direction_mₑ": {"along a": 8.9, "along c": 16, "along b": "over 50"}, "electron_density_of_states_mass_mₑ": 9.5, "effective_density_of_conduction_states_at_300_K_per_cm3": 7.4e+20, "distance_to_the_next_conduction_band_of_its_spin_eV": 0.0, "hole_mass_mₑ": 4.9, "hole_masses_by_direction_mₑ": {"along a": 2.4, "along c": 5.4, "along b": "over 50"}, "hole_density_of_states_mass_mₑ": 7.6, "effective_density_of_valence_states_at_300_K_per_cm3": 5.2e+20, "distance_to_the_next_valence_band_of_its_spin_eV": 0.0}, "ground_state": {"method": "r²SCAN+U", "program": "dft", "energy_above_hull_meV_per_atom": 7, "magnetic_order": "antiferromagnetic"}, "notes_on_the_results": {"notes": ["Electrons: 8.93 mₑ along a, 15.6 along c and 1000 along b, with a harmonic mean of 17.0. Their density-of-states mass, with all bands and valleys, is 9.52 mₑ. At the edge's own wavevector, the next band of its spin lies 0.08 eV higher. Among the states within 0.1 eV of the edge, that vertical distance falls to zero.", "Holes: 2.38 mₑ along a, 5.36 along c and 190 along b, with a harmonic mean of 4.90. Their density-of-states mass, with all bands and valleys, is 7.56 mₑ. Two bands of one spin meet at the edge.", "The gap of these bands, 1.08 eV, is well under HSE06's, 2.17, but HSE06 can overstate the gaps of such compounds, so either may be the nearer.", "The magnetic cell is twice as large as the crystal's primitive cell. That folds the bands, so the next band can be the same one, brought from another wavevector.", "The remaining notes are on the crystal's structure and ground state.", "The crystal's relaxation began in space group P6_3mc with 26 atoms in the primitive cell, and didn't keep that symmetry."], "on_the_method": {"known_error": "We have no test on magnets or on bands as narrow as its electrons' and holes', whose masses depend strongly on the functional and the U, and whose real carriers often hop as small polarons."}}, "run_times": {"this_property": ["r²SCAN+U single point with band energies, 8 runs (52 atoms, 54 k-points, spin-polarised): from 57 s (bands at 2 k-points) to 7.4 min (bands at 160 k-points) on 16 vCPUs (AMD EPYC), summing to 37 min.", "BoltzTraP2, band interpolation and Boltzmann transport (52 atoms, 32 bands, 195 irreducible k-points): 7 s on 4 vCPUs (AMD EPYC).", "Together these used 9.9 vCPU-hours."]}}